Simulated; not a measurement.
{"formula": "C12H12Cl2CuN4O10", "space_group": "P-1", "property": "magnetic ground state among collinear orders", "method": {"name": "r²SCAN+rVV10", "program": "dft", "known_error": "On insulators without a U in our tests, it told rightly whether a magnet has a net moment or is an antiferromagnet in 124 of 135, missed measured ordered moments by 0.4 μB on average, and gave an order to 9 of 22 that really have none. Its competing phases and elements may have used any of our builds. Put on one zero, their energies agreed within 0.13 meV per atom in nine of ten, but about one magnetic run in fifty ended in another state."}, "notes": ["The moments are spins alone, and a site's is that within a sphere whose radius is about 0.4 of its atom's shortest bond.", "A label such as O1 counts that element's sites, in the structure's order.", "Without a U, the gap in r²SCAN+rVV10 of a compound with moments on an open d shell can be several times too narrow."], "caution": "Some of these results are doubtful; see the notes after them.", "values": {"magnetic_order": "ferromagnetic", "kind_of_order_is_decided_in_this_method": false, "net_moment_μB_per_formula_unit": 1.0, "magnetisation_T": 0.028, "site_moments_μB": {"Cu": 0.68, "O1": 0.06, "N1": 0.05}}, "structure": {"cell": {"a": 5.638, "b": 8.895, "c": 9.211, "alpha": 95.35, "beta": 101.72, "gamma": 108.47}, "sites": [["Cu", "1a", 0, 0, 0], ["C", "2i", 0.0153, 0.6778, 0.2901], ["C", "2i", 0.0151, 0.2021, 0.7889], ["C", "2i", 0.1569, 0.5876, 0.2442], ["C", "2i", 0.1555, 0.0926, 0.7548], ["C", "2i", 0.2192, 0.7424, 0.0464], ["C", "2i", 0.2601, 0.6208, 0.1216], ["O", "2i", 0.1842, -0.0027, 0.8446], ["O", "2i", 0.2637, 0.6557, 0.6228], ["O", "2i", 0.3278, 0.3218, 0.4236], ["O", "2i", 0.3631, 0.255, 0.1752], ["O", "2i", 0.4188, 0.0881, 0.3567], ["N", "2i", 0.0844, 0.8284, 0.0914], ["N", "2i", 0.2469, 0.0957, 0.6347], ["H", "2i", 0.0672, 0.3472, 0.6147], ["H", "2i", 0.1845, 0.493, 0.3043], ["H", "2i", 0.2359, 0.175, 0.5632], ["H", "2i", 0.2936, 0.772, 0.9492], ["H", "2i", 0.3482, 0.0217, 0.6179], ["H", "2i", 0.3696, 0.5519, 0.0827], ["Cl", "2i", 0.4646, 0.254, 0.3333]], "relaxed_in": "r²SCAN+rVV10", "starting_structure": "a measured one from the Crystallography Open Database"}, "ground_state": {"method": "r²SCAN+rVV10", "program": "dft", "energy_above_hull_meV_per_atom": 565}, "notes_on_the_results": {"notes": ["The lowest orders that were compared lie within 1 meV per magnetic atom of each other, so in this method the crystal would order only below about 10 K, if at all, unless other pairs of spins couple more strongly.", "Its volume ends 8% smaller than in the measured structure from which it began. The calculation leaves out thermal and zero-point expansion.", "The magnetic order is undecided, since the lowest states are too close to rank with confidence. One of them has opposed spins and no net moment, and the values are for another.", "This is the lowest state found from nine collinear starts. With the full k-points, and relaxed only where that promised a gain, the best other state, in which the share of Cu–Cu pairs that are opposed is all at 5.64 Å, all at 8.90 Å and none at 9.21 Å, lies within 0.1 meV per Cu of it."]}}